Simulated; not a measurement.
{"formula": "Ba3TeO6", "space_group": "P2_1/c", "property": "orbital make-up of the electronic states", "method": {"name": "r²SCAN, with Löwdin's projections of the states", "program": "our DFT code", "known_error": "In our tests on 61 crystals, our DFT code and VASP agreed within 0.05 eV on a centre and 1 point on a share nine times in ten, but another choice of orbitals often changes a share by 10 to 60% of itself, and typically moves a centre by 0.1 eV, or by 0.3 for an early metal's d and 0.7 for a metal's p."}, "notes": ["Our DFT code projects the states on free atoms' orbitals, made orthogonal by Löwdin's method, and our own script averages over energy, so counts and shares are approximate.", "A shell's centre is the mean energy of the middle 80% of its filled states, over all its element's atoms, and its marks are the means around their 10% and 90% points. Its count includes its share of the bonds, so a formally empty shell has one too.", "What a shell has below the lowest energy that is counted, as in the 2s bands of N, O and F, is left out, so its count can be short.", "Energies are from the valence-band top, and states are counted down to −12 eV, or −17 for Ba 5p and Te 5s. A shell may have gaps between its marks, so its centre is a mean and needn't be a level. Weight in a distant band can pull a mark far out, and the centre too.", "The shares of the highest filled and the lowest empty state are means over any states that are degenerate with them. Those within 0.3 eV can differ, since a flatter band nearby can outweigh that state.", "The rest of the states lies in shells that aren't named, such as most elements' outer s, or in no orbital, as between the atoms. Most metals' empty p shells aren't projected on, so their neighbours' counts and shares take in part of that weight.", "The empty d shell of Ba is projected on for the shares, and not for the counts.", "The d shell of Ba is wide enough to take in part of the neighbours' states, so its weight in the filled states can be too high.", "These states are calculated without spin–orbit coupling, which would split Ba 5p and Te 5p.", "The remaining notes are on the crystal's structure and ground state.", "The gap in r²SCAN is typically 20 to 30% too narrow, by our tests."], "caution": "The crystal's structure or ground state is in some doubt; see the notes after the results.", "values": {"filled_shells": {"Ba 5p": {"electrons_per_atom": 5.9, "centre_eV": -10.73, "lower_mark_eV": -11.2, "upper_mark_eV": -9.3}, "Te 5s": {"electrons_per_atom": 0.7, "centre_eV": -8.43, "lower_mark_eV": -11.0, "upper_mark_eV": -7.9}, "Te 5p": {"electrons_per_atom": 1.2, "centre_eV": -4.4, "lower_mark_eV": -5.4, "upper_mark_eV": -4.1}, "O 2p": {"electrons_per_atom": 5.2, "centre_eV": -1.63, "lower_mark_eV": -5.0, "upper_mark_eV": -0.3}}, "shares_within_0.3_eV_of_the_valence_band_top_percent": {"O 2p": 94, "Ba 5d": 3, "the rest": 3}, "shares_within_0.3_eV_of_the_conduction_band_bottom_percent": {"O 2p": 31, "Ba 5d": 27, "Te 5s": 26, "the rest": 16}, "shares_of_the_highest_filled_state_percent": {"O 2p": 95, "Ba 5d": 2, "the rest": 3}, "shares_of_the_lowest_empty_state_percent": {"Ba 5d": 36, "O 2p": 28, "Te 5s": 28, "the rest": 8}}, "structure": {"cell": {"a": 6.24, "b": 6.228, "c": 10.688, "beta": 124.61}, "sites": [["Ba", "2a", 0, 0, 0], ["Ba", "4e", 0.261, 0.0271, 0.7519], ["Te", "2d", 0.5, 0, 0.5], ["O", "4e", 0.2069, 0.0246, 0.2887], ["O", "4e", 0.3008, 0.69, 0.0411], ["O", "4e", 0.3692, 0.2454, 0.5502]], "relaxed_in": "r²SCAN", "starting_structure": "a calculated one from the Alexandria database"}, "ground_state": {"method": "r²SCAN", "program": "our DFT code", "energy_above_hull_meV_per_atom": 16, "magnetic_order": "none"}, "notes_on_the_results": {"notes": ["The highest energy at which Ba 5p holds most of the states is −10.02 eV, and the next band begins 1.45 eV above that.", "The remaining notes are on the crystal's structure and ground state.", "The crystal lies 16 meV per atom above another structure of this formula, one built by analogy with a form of Sr₃TeO₆, in space group P-1."]}, "run_times": {"this_property": ["Our DFT code, r²SCAN single point with density of states, 2 runs (20 atoms, 48 k-points, 567-point k-mesh for the density of states): 52 to 55 s each on 16 vCPUs (AMD EPYC).", "Of these, the runs added for the analysis of the shells (methods run: r²SCAN) used 15 vCPU-minutes.", "Of these, the runs added for the analysis of the band edges (methods run: r²SCAN) used 14 vCPU-minutes.", "A calculation may also rest on runs that weren't added for it."]}}